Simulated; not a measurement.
{"formula": "BaAu2GeSe3S", "space_group": "P1", "property": "electric field gradients and quadrupole couplings", "method": {"name": "r²SCAN+rVV10", "program": "dft", "known_error": "These runs use's own PAW data, which differ from the ground state's."}, "notes": ["The gradients are for atoms at rest. Vzz is the tensor's principal value of largest size. A coupling is the size of eQVzz/h, for the isotope's tabulated quadrupole moment Q (Stone, IAEA, INDC(NDS)-0833, 2021). A site's number counts its element's sites in the structure's order.", "Spin–orbit coupling is left out, which can move the gradients at and beside Au. In our tests it moved some heavy elements' by next to nothing, and Bi's in Bi₂Se₃ by over half."], "caution": "Some of these results are doubtful; see the notes after them.", "structure": {"cell": {"a": 6.605, "b": 6.539, "c": 6.601, "alpha": 77.55, "beta": 59.74, "gamma": 60.65}, "sites": [["Ba", "1a", 0, 0, 0], ["Au", "1a", 0.4775, 0.3375, 0.6877], ["Au", "1a", 0.5014, 0.6854, 0.3264], ["Ge", "1a", -0.0007, 0.5015, 0.5115], ["Se", "1a", 0.3769, 0.4917, 0.1614], ["Se", "1a", 0.6251, 0.849, 0.5204], ["Se", "1a", 0.9589, 0.1625, 0.5011], ["S", "1a", 0.0226, 0.508, 0.8376]], "relaxed_in": "r²SCAN+rVV10", "starting_structure": "a calculated one from the Open Quantum Materials Database"}, "values": {"sites": {"Ba": {"Vzz_1e21_V_per_m2": -6.54, "asymmetry": 0.72, "isotope": "137Ba", "quadrupole_coupling_size_MHz": 37.3, "highest_NQR_line_MHz": 20.2}, "Au1": {"Vzz_1e21_V_per_m2": -41.4, "asymmetry": 0.07, "Vzz_axis": "along its bonds to S and Se", "isotope": "197Au", "quadrupole_coupling_size_MHz": 548, "highest_NQR_line_MHz": 274}, "Au2": {"Vzz_1e21_V_per_m2": -40.5, "asymmetry": 0.08, "Vzz_axis": "towards a neighbouring Se", "isotope": "197Au", "quadrupole_coupling_size_MHz": 535, "highest_NQR_line_MHz": 268}, "Ge": {"Vzz_1e21_V_per_m2": -1.03, "asymmetry": 0.5, "isotope": "73Ge", "quadrupole_coupling_size_MHz": 4.88, "highest_NQR_line_MHz": 0.796}, "Se1": {"Vzz_1e21_V_per_m2": -29.0, "asymmetry": 0.85}, "Se2": {"Vzz_1e21_V_per_m2": -29.0, "asymmetry": 0.83}, "Se3": {"Vzz_1e21_V_per_m2": -28.8, "asymmetry": 0.88}, "S": {"Vzz_1e21_V_per_m2": -12.5, "asymmetry": 0.93, "isotope": "33S", "quadrupole_coupling_size_MHz": 21.0, "highest_NQR_line_MHz": 11.9}}}, "ground_state": {"method": "r²SCAN+rVV10", "program": "dft", "energy_above_hull_meV_per_atom": 25, "magnetic_order": "none"}, "notes_on_the_results": {"notes": ["By Löwdin's projections in the DFT code, Au1's d orbitals hold 9.71 electrons, and dxy + dx²−y² − (dxz + dyz)/2 − dz² is +0.19, with z along the axis of Vzz; Au2's d orbitals hold 9.72 electrons, and dxy + dx²−y² − (dxz + dyz)/2 − dz² is +0.18, with z along the axis of Vzz. These counts move charge from anions to cations, so they compare only between sites with like neighbours, and to about 0.03 electron. A positive imbalance makes Vzz more positive, but uneven p orbitals, which aren't counted, often outweigh it.", "The gradient at Au1 and Au2 is less sure than the known error says. Those of linear gold(I) were 11 to 38% too small, and those of square-planar gold(III) up to 1.9 mm/s off, most of all where the measured one is near zero.", "Where the asymmetry is near 1, Vzz's sign and axis say little.", "The remaining notes are on the crystal's structure and ground state.", "At its size, the gap in r²SCAN+rVV10 is typically 20 to 40% too narrow, by our tests, and can be under half the real one."]}, "run_times": {"this_property": ["r²SCAN+rVV10 single point with electric field gradients (8 atoms, 6×6×6 k-mesh): 1.8 min on 4 vCPUs (Intel Xeon).", "r²SCAN+rVV10 single point (8 atoms, 6×6×6 k-mesh): 28 s on 16 vCPUs (AMD EPYC).", "Together these used 15 vCPU-minutes."]}}